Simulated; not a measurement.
{"film": "Ir", "face": "Ir(100)", "precursor": "Ir(CH2CHCH2)3", "co_reactants": ["N2H4"], "about": "A calculated cycle of thermal atomic layer deposition (ALD), in growth on one face of the film itself, so it says nothing of nucleation on another material. Its values are calculated, and use a measurement only where they say so. The precursor and the process may never have been tried, and volatility wasn't calculated. * marks an adsorbed species, (g) a gas and (s) a solid. Formulas show which atoms are joined, and no multiple bonds.", "caveat": "In rev-vdW-DF2's tests of this slab with Cl, CO and an adatom, a finer k-mesh than the energies' moved an energy of adsorption by up to 0.009 eV (0.5%), a wider cell (where the site was the same) by 0.02 eV (0.9%), and more held layers by 0.06 eV (3.3%), where the percentages are of those energies' mean size. This face is as it was cut. A real clean Ir(100) takes on a denser, nearly hexagonal top layer, which many adsorbates undo, and which wasn't calculated.", "series": ["Thermal ALD on Ir(100) with N2H4, in which the metal's precursor changes", "Thermal ALD on Ir(100) from Ir(CH2CHCH2)3, in which the co-reactant changes", "Thermal ALD from Ir(CH2CHCH2)3 and N2H4, in which the film or its face changes"], "conditions": "Ir(CH2CHCH2)3 at 10 Pa for 2 s, then N2H4 at 100 Pa for 10 s, each followed by 5 s in vacuum.", "method": {"slab": "The slab was cut from the crystal at rev-vdW-DF2's lattice (a = 3.859 Å), and is 7.7 Å thick, with its lowest 60% of atoms held. In rev-vdW-DF2 its surface energy is 22% above that of the lowest face that was tried, (111).", "dft": "Plane-wave PAW DFT in our DFT code. Each adsorbed fragment and each step was calculated alone on a slab about 11 to 14 Å wide. Learned potentials proposed poses and paths, and rev-vdW-DF2 gave the structures and the adsorbates' harmonic vibrations. r²SCAN+rVV10, optB88-vdW and RPBE are single points on those. optB88-vdW is close kin to rev-vdW-DF2, so their agreement shows little. RPBE has no dispersion, and can leave a molecule unbound on those structures, which acts as a false barrier to its landing, so its kinetics means little for bulky precursors.", "network": "The steps were listed by rule: the loss of each ligand, the scissions of small fragments, chosen transfers of H and of ligands, and the ways to volatile products. A step outside that list may be faster. A metal complex or silane that any of our cycles doses is taken only in the pose in which it lands, even where a step makes it on the face. Some have a form that is lower by 0.2 to about 2 eV, so such a step can be far too slow. A larger ligand breaks down only by the one or two routes that a rough search with the learned potential PET-MAD found easiest, and takes H in one order. That choice matters: for one Ru precursor, adding other cycles' carbon fragments cut the growth 7 to 600 times, and the precursor's own deposition thousands of times.", "rates": "Harmonic transition-state theory, on the adsorbates' own modes less a saddle's lowest, with those under 50 cm⁻¹ raised to that, and ideal gases with their full entropy. There's no tunnelling, and equivalent paths count once. Diffusion and a molecule's landing in its adsorbed state are assumed to have no barrier. An atom joins or leaves a solid, with no barrier, as a bare adatom. On a flat face a lone one usually lies well above the solid, so the last ligand may leave more easily at a real step or island. A metal atom can also do so with one of the face's O, as at a kink, and in a further run with one halogen. Either can give etching, which may or may not be real. Where DFT's layers of a compound film's own elements, or of Al or Zn, gather into islands, atoms also pass straight between those and the solids, which can speed etching as well as growth, though a step's values are a lone adatom's. Other atoms first have to leave theirs.", "simulation": "Our own mean-field rate equations, with 15 sites a nm² and nothing fitted to measurements, ran from the clean face for up to 100 cycles. Residues can go on building up for thousands, so even a growth that isn't marked as still changing may later fall, or stop. By-products never return, one with a metal, Si or B but no C or H leaves no faster than its vapour pressure in that functional allows (where it isn't also a reactant, and the calculated solids and 100 Pa of O2 can make it up; RPBE's is often many powers of ten above the others', and can give false etching), and the face keeps its structure. In a cycle, residues stay on top and block the face, and a solid that their chemical potentials favour is only noted. The precursor was also run by itself, on the steps that all its cycles on this face share, and once more with its metal's carbides, nitrides, oxides and phosphides free to grow and one atomic layer of the film within reach. Any carbon of its own can also become graphite, with no barrier, in a third such run, and in no other. In those three its own O, and its N except on a nitride, are crowded as its other fragments are. No other solid has a surface of its own, so the model can miss the growth of an oxide that ends a real window. The cycles ended sooner only where they repeated exactly, or were very slow to integrate. Any others are marked as still changing if their deposit varied by over 5% plus 0.005 atoms a nm² in the last 30, unless they swing. A swing's mean can depend on the time steps. Bare foreign adatoms that are under 1e-20 a site name no solid, unless the face also holds islands of them, or bare carbon chains.", "crowding": "A fragment's binding weakens as in DFT's layers of it, or of one with the same two or more atoms other than H, and steeply beyond the densest, which a small cell can make too sharp for a large ligand. Any other, and NH3, is raised by the layer's spreading pressure times its van der Waals footprint, and if it's volatile by at most its binding. Any attraction in DFT's layers is left out, unless single atoms gather into islands. A gas with a calculated vapour pressure counts as volatile above 1e-4 Pa, a sharp switch that can itself start or stop the growth. Only this cycle's own layers lend their curves, so another cycle on this face may crowd the same fragment differently. A molecule that may lie on top of the layer takes almost no room, so one that evaporates slowly can pile up past a layer. A metal complex's saddle is raised as its reactants are, and any other by the mean of its two sides. There are no hydrogen bonds between unlike species, so NH3 and H2O are hindered too much. In 5678 of our rev-vdW-DF2 calculations of a fragment or a saddle in a layer of another, made after this rule was chosen, the mean rise was 0.52 eV, and 0.80 eV by this rule, whose mean error was 0.50 eV (77% of the rises' mean size). 40% of those layers were of O, CO, Cl or F, and 75% on pure metals. A full layer can jam, since a step's products need their whole size in it, which can give a false lack of growth. Growth can be very sensitive to those sizes: making one residue 7% smaller cut one cycle's a hundredfold, and giving fragments that differ only in H their own sizes, in place of one, moved some onsets by over 200 K, in several functionals alike. The model also assumes that H crowds only H, that bare metal atoms crowd only each other, that a co-reactant's own O, N, halogen, Si, B, Al or Zn species crowd only each other (but for O beside a halide or oxide precursor), and that all the rest crowd each other. In DFT's layers those groups do crowd each other. The assumption stands in for a real layer's defects and for reactions on top of it, so the groups' amounts can add up to more than a real face holds. One further run has a single group. Where a layer was calculated in two cells, and its lone fragment binds more strongly in the wider one than in the narrower, that gain is left out, as is any smaller repulsion."}, "checks_against_measurements": ["This model missed our pass mark against published processes (70% of each outcome right, and temperatures within 50 K, better than guessing their median and 75% in order). So did an earlier version, whose cases guided its changes. It ran at its own doses, on flat faces, and is fitted to no case, but wasn't built blind to any. Growth counted, self-limited or not, at any temperature that the paper tried, unless one foreign solid stayed favoured. The figures are rev-vdW-DF2's. Its new cases are too few for a pass. Of 6 processes that grew the metal, it grew it in 3, but all of those are just old cases with one more dose. In 6 that grew an oxide or a nitride, it grew no metal, but nothing else either. For 7 precursors, its temperatures of decomposition were a mean 219 K from the published ones (42% of the absolute temperature; +162 K with its sign), or 120 K (23%; +40 K) if their carbon can become graphite, against 85 K for guessing their median. Many of the published ones are only upper bounds, and one is disputed. On the old cases, which are no test of the changes, it grew the metal in 19 of the 24 that did (RPBE in 4, and rev-vdW-DF2 in 2 if every adsorbate crowds every other), and wrongly in 3 of the 11 that didn't. It was off by 78 K (16%; +58 K) in 18 lowest reported temperatures of growth, against 47 K for guessing, and by 267 K (50%; +255 K) in 8 of decomposition, or 126 K (24%; +37 K) with graphite, against 86 K. Temperatures outside 50 to 650 °C count as those ends, and without graphite 9 of the 15 precursors didn't decompose below 650 °C. Most of the processes that grew the metal burn the ligands of Ru, Rh or Ir, and none confirms the model's growth from a chloride, or of a silicide or an aluminide.", "The model also missed our pass mark on published processes for Co, Cu, Ni, Pt, W and four nitrides, with no silicide or aluminide among them. They were listed beforehand, but the model was then changed after runs on closely related cycles, and a few weren't calculated. In rev-vdW-DF2 it grew the metal in 13 of 15 that did (7 if every adsorbate crowds every other, and 4 in RPBE), though two of those were only a Cu precursor's own decomposition. The count stayed at 13 until more of nitrogen's steps were added, which made it 14, but that came after these results had been seen, so the gain is no test. It grew the metal in just 2 of 12 more that had been set aside as poorer tests. It grew a conducting nitride in 2 of 10 that did, and only from 450 °C. Of 28 that gave an oxide, another nitride or nothing, it wrongly grew the conductor in 11 (4 with that crowding), and nothing in 14. With O₂ or O₃ as the only co-reactant, all 12 processes of Co, Cu, Ni and W really gave oxides, but it gave the metal in 7. It was off by a mean 122 K (23% of the absolute temperature; +89 K with its sign) in 11 lowest reported temperatures of growth, most of all on the nitrides, against 79 K for guessing their median. In 11 temperatures of decomposition, many only bounds and none on Cu or Ni, it was off by 264 K (51%; +264 K), or 135 K (26%; +84 K) with graphite, against 66 K. Those figures count as 650 °C the 2 that didn't grow below that, and the 7 that didn't decompose (1 with graphite).", "Against the tabulated enthalpies of 26 whole reactions of 12 precursors (halides, carbonyls and RuO₄), for each molecule of precursor, the mean absolute error was 1.57 eV (47% of the mean size) in rev-vdW-DF2, 1.59 (47%) in r²SCAN+rVV10, 1.94 (57%) in optB88-vdW and 1.76 (52%) in RPBE. Every one was too far uphill in every method, so the methods' spread doesn't show this error. VASP repeated three of them in all but RPBE, and was a further 0.05 to 0.36 eV uphill (2% to 13% of the error). In rev-vdW-DF2, 93 differences between them of over 0.3 eV (5.1 on average) were 15% off, and 95% had the right sign. So rev-vdW-DF2 missed our pass mark (0.5 eV and 15%). For 3 that burn two precursors' ligands, the mean absolute error was 5.53 eV (8.9% of the mean size) in rev-vdW-DF2, 4.46 (7.1%) in r²SCAN+rVV10, 5.67 (9.1%) in optB88-vdW and 4.88 (7.8%) in RPBE. So rev-vdW-DF2 missed our pass mark (the same).", "Against 15 barriers of small molecules on Ru, Rh, Ir and NiAl, derived from measurements (three are those of functionals that match molecular beams, one of them RPBE), the mean absolute error was 0.41 eV (46% of the mean size) in rev-vdW-DF2, 0.50 (55%) in r²SCAN+rVV10, 0.35 (39%) in optB88-vdW and 0.16 (18%) in RPBE. On average rev-vdW-DF2 put the 7 from the gas 0.56 eV (77%) too low, the 5 splittings on the surface 0.29 eV (31%) too low and the 3 recombinations 0.28 eV (22%) too high. In rev-vdW-DF2, 29 differences between them of over 0.2 eV (0.87 on average) were 58% off, and 86% had the right sign. So rev-vdW-DF2 missed our pass mark (0.2 eV and 25%, with differences under 50% off and 85% right in sign). RPBE met it. Trends between faces are barely tested. No measured case had a halogen, a precursor or a large ligand, or was on Mo or a silicide.", "Against 9 binding energies of H, O and small molecules on Ru, Rh and Ir, derived from measurements, the mean absolute error was 0.33 eV (29% of the mean size) in rev-vdW-DF2, 0.49 (43%) in r²SCAN+rVV10, 0.33 (29%) in optB88-vdW and 0.29 (25%) in RPBE. In rev-vdW-DF2, all of them were too strong. RPBE's error is mostly that of NH₃ and two alkanes, which it binds too weakly or not at all. In rev-vdW-DF2, 7 differences between them of over 0.2 eV (0.61 on average) were 25% off, and 100% had the right sign. So rev-vdW-DF2 missed our pass mark (0.2 eV and 25%, with differences under 50% off and 85% right in sign). Trends between faces are barely tested. No measured case had a halogen, a precursor or a large ligand, or was on Mo or a compound."], "this_network": {"fragments": 42, "steps": {"with a saddle": 60, "with an estimated top": 3, "dropped, since a fragment of theirs falls apart by itself": 1, "left out for want of a value": 1}, "layers": 12, "left_out": ["C2H5* → CH3* + CH2*"]}, "how_steps_are_given": "Each functional's list is the reaction energy and the barrier (electronic, in eV), and log10 of the rate constant per second at 200, 300 and 400 °C. All are for the bare face, and count from reactants that lie apart, so crowding changes them. A rate is the constant times each reactant's coverage, and a landing's is for one site at its dose's pressure. The bonds and the prefactor are rev-vdW-DF2's, and the prefactor goes with the electronic barrier at 300 °C. The lists of fastest steps rank only scissions, chosen transfers and desorption, and not additions or most other reverse steps, which may be faster.", "cycle": {"simulation": "rev-vdW-DF2's at 375 °C", "outcome": "self-limited growth", "its last cycle's balance for each Ir atom, to two figures, without traces but with side reactions, which an endless supply of gas can make huge": "Ir(CH2CHCH2)3(g) + 2.9e+07 N2H4(g) → Ir(s) + 0.65 C2H4(g) + 6.9 HCN(g) + 2.5e+07 H2(g) + 1.8e+07 N2(g) + 0.8 CH4(g) + 2.2e+07 NH3(g)", "route": "One closed route along that cycle's net flows, for one unit of Ir. Others run beside it, so its net reaction needn't be the balance.", "net": {"reaction": "Ir(CH2CHCH2)3(g) + 9/2 N2H4(g) → Ir(s) + 9 HCN(g) + 12 H2(g)", "electronic energy, and free energy at 200, 300 and 400 °C with each gas at 1 bar, in eV": {"rev-vdW-DF2": [9.6, -3.74, -5.87, -8.04], "r²SCAN+rVV10": [11.22, -2.12, -4.25, -6.42], "optB88-vdW": [8.71, -4.63, -6.77, -8.93], "RPBE": [7.99, -5.35, -7.48, -9.65]}, "agreement": "The functionals agree on the sign at 300 °C, where they differ by up to 3.23 eV, or 53% of its mean size.", "by_other_methods": {"about": "Enthalpy at 298 K, partly from measurement. The gases and the solid's free atoms are in each method, in Gaussians, with rev-vdW-DF2's vibrations. The atoms condense by their elements' measured enthalpies of sublimation (CRC Handbook, 2000), and a compound forms from its elements in rev-vdW-DF2. It has no spin–orbit coupling, whose lowering of a heavy atom would put deposition further downhill. No rate or simulation uses it. Against the tabulated enthalpies of 12 reductions of gaseous halides and oxides by H₂, the mean absolute error was 0.46 eV (20% of the mean size) in ωB97M-V, 0.55 (23%) in ωB97M(2) and 0.35 (15%) in CCSD(T). So ωB97M-V missed our pass mark (0.5 eV and 15%). On the 26 reactions by which the slabs' methods were checked, the mean absolute error was 0.72 eV (21% of the mean size) in ωB97M-V, 0.85 (25%) in ωB97M(2) and 0.32 (9.4%) in CCSD(T). On the 3 that burn ligands, the mean absolute error was 1.68 eV (2.7% of the mean size) in ωB97M-V, 1.68 (2.7%) in ωB97M(2) and 0.32 (2.1%) in CCSD(T) (on the 1 that gave a value). No scored case had Rh or Ir.", "enthalpy_at_25_°C_eV": {"CCSD(T)": 5.34, "ωB97M-V": 6.57, "ωB97M(2)": 6.41}}}, "doses": [{"dose": "Ir(CH2CHCH2)3", "sum": "Ir(CH2CHCH2)3(g) → Ir(s) + 6 H2(g) + 3 CHC* + 3 C*", "steps": [{"step": "Ir(CH2CHCH2)3(g) → Ir(CH2CHCH2)3*", "rev-vdW-DF2": [-1.79, 0.0, 3.7, 3.6, 3.6], "r²SCAN+rVV10": [-2.21, 0.0, 3.7, 3.6, 3.6], "optB88-vdW": [-1.79, 0.0, 3.7, 3.6, 3.6], "RPBE": [-0.21, 0.0, 0.9, 0.5, 0.4]}, {"step": "Ir(CH2CHCH2)3* → Ir(CH2CHCH2)2(CH2CHCH)* + H*", "rev-vdW-DF2": [-3.83, 0.54, 9.1, 9.9, 10.5], "r²SCAN+rVV10": [-4.18, 0.54, 9.2, 10.0, 10.5], "optB88-vdW": [-3.63, 0.6, 8.5, 9.4, 10.1], "RPBE": [-2.69, 0.55, 9.0, 9.8, 10.4], "bonds_at_the_saddle": "C–H 1.47 Å", "log10_prefactor": 14.7}, {"step": "Ir(CH2CHCH2)2(CH2CHCH)* → Ir(CH2CHCH2)2* + CH2CHCH*", "rev-vdW-DF2": [-0.7, 0.34, 9.8, 10.5, 10.9], "r²SCAN+rVV10": [-0.86, 0.33, 10.0, 10.6, 11.0], "optB88-vdW": [-0.66, 0.31, 10.2, 10.7, 11.2], "RPBE": [-0.7, 0.27, 10.5, 11.1, 11.4], "bonds_at_the_saddle": "Ir–C 2.60 Å", "log10_prefactor": 13.5}, {"step": "Ir(CH2CHCH2)2* → Ir(CH2CHCH2)(CH2CHCH)* + H*", "rev-vdW-DF2": [-0.43, 0.35, 10.1, 10.6, 10.9], "r²SCAN+rVV10": [-0.5, 0.31, 10.5, 10.9, 11.2], "optB88-vdW": [-0.35, 0.45, 9.1, 9.7, 10.2], "RPBE": [-0.52, 0.38, 9.8, 10.3, 10.7], "bonds_at_the_saddle": "C–H 1.52 Å", "log10_prefactor": 13.6}, {"step": "Ir(CH2CHCH2)(CH2CHCH)* → Ir(CH2CHCH2)* + CH2CHCH*", "rev-vdW-DF2": [-0.19, 0.4, 8.9, 9.7, 10.2], "r²SCAN+rVV10": [-0.32, 0.4, 8.9, 9.6, 10.1], "optB88-vdW": [-0.12, 0.38, 9.1, 9.8, 10.3], "RPBE": [0.05, 0.36, 9.3, 10.0, 10.5], "bonds_at_the_saddle": "Ir–C 2.65 Å", "log10_prefactor": 13.2}, {"step": "Ir(CH2CHCH2)* → Ir(CH2CHCH)* + H*", "rev-vdW-DF2": [-0.29, 0.31, 10.6, 11.1, 11.4], "r²SCAN+rVV10": [-0.39, 0.26, 11.1, 11.4, 11.7], "optB88-vdW": [-0.2, 0.39, 9.7, 10.3, 10.7], "RPBE": [-0.25, 0.32, 10.5, 11.0, 11.3], "bonds_at_the_saddle": "C–H 1.53 Å", "log10_prefactor": 13.8}, {"step": "Ir(CH2CHCH)* → Ir* + CH2CHCH*", "rev-vdW-DF2": [-0.09, 0.55, 7.3, 8.3, 9.0], "r²SCAN+rVV10": [-0.15, 0.61, 6.7, 7.8, 8.6], "optB88-vdW": [-0.07, 0.52, 7.6, 8.5, 9.2], "RPBE": [0.08, 0.69, 5.8, 7.1, 7.9], "bonds_at_the_saddle": "Ir–C 2.51 Å", "log10_prefactor": 13.1}, {"step": "CH2CHCH* → CHCHCH* + H*", "times": "3", "rev-vdW-DF2": [-0.57, 0.08, 12.8, 12.9, 12.9], "r²SCAN+rVV10": [-0.63, 0.07, 13.0, 13.0, 13.0], "optB88-vdW": [-0.56, 0.1, 12.6, 12.7, 12.7], "RPBE": [-0.53, 0.1, 12.6, 12.7, 12.8], "bonds_at_the_saddle": "C–H 1.47 Å", "log10_prefactor": 13.6}, {"step": "CHCHCH* → C2H2* + CH*", "times": "3", "rev-vdW-DF2": [-0.63, 0.96, 3.3, 5.0, 6.2], "r²SCAN+rVV10": [-0.71, 0.93, 3.6, 5.2, 6.4], "optB88-vdW": [-0.52, 1.0, 2.8, 4.6, 5.9], "RPBE": [-0.61, 0.99, 3.0, 4.8, 6.0], "bonds_at_the_saddle": "C–C 2.02 Å", "log10_prefactor": 13.4}, {"step": "C2H2* → CHC* + H*", "times": "3", "rev-vdW-DF2": [0.21, 0.94, 4.5, 6.1, 7.2], "r²SCAN+rVV10": [0.11, 0.92, 4.7, 6.2, 7.3], "optB88-vdW": [0.27, 1.0, 3.9, 5.6, 6.8], "RPBE": [0.26, 0.98, 4.1, 5.7, 6.9], "bonds_at_the_saddle": "C–H 1.47 Å", "log10_prefactor": 14.3}, {"step": "CH* → C* + H*", "times": "3", "rev-vdW-DF2": [0.09, 1.03, 3.5, 5.2, 6.5], "r²SCAN+rVV10": [0.01, 1.06, 3.3, 5.0, 6.3], "optB88-vdW": [0.13, 1.09, 2.9, 4.8, 6.1], "RPBE": [0.14, 1.08, 3.0, 4.8, 6.1], "bonds_at_the_saddle": "C–H 1.46 Å", "log10_prefactor": 14.3}, {"step": "2 H* → H2*, with no saddle by assumption", "times": "6", "note": "Many starts of H2* fell apart as they relaxed on the learned potential PET-MAD, so the simulation lets it split and rejoin with no saddle, beside any path that has one. DFT didn't test that.", "reaction_energy_eV": {"rev-vdW-DF2": 1.24, "r²SCAN+rVV10": 1.51, "optB88-vdW": 1.13, "RPBE": 1.04}}, {"step": "H2* → H2(g)", "times": "6", "rev-vdW-DF2": [0.05, 0.05, 11.7, 11.6, 11.6], "r²SCAN+rVV10": [0.07, 0.07, 11.5, 11.5, 11.4], "optB88-vdW": [0.06, 0.06, 11.5, 11.5, 11.5], "RPBE": [-0.03, 0.0, 12.6, 12.3, 12.2], "log10_prefactor": 12.1}, {"step": "Ir* → Ir(s)", "reaction_energy_eV": {"rev-vdW-DF2": -0.85, "r²SCAN+rVV10": -0.91, "optB88-vdW": -0.74, "RPBE": -0.7}}]}, {"dose": "N2H4", "sum": "9/2 N2H4(g) + 3 CHC* + 3 C* → 9 HCN(g) + 6 H2(g)", "steps": [{"step": "N2H4(g) → N2H4*", "times": "9/2", "rev-vdW-DF2": [-1.96, 0.0, 5.2, 5.1, 5.1], "r²SCAN+rVV10": [-2.23, 0.0, 5.2, 5.1, 5.1], "optB88-vdW": [-1.9, 0.0, 5.2, 5.1, 5.1], "RPBE": [-1.03, 0.0, 5.2, 5.1, 5.1]}, {"step": "N2H4* → NH2NH* + H*", "times": "9/2", "rev-vdW-DF2": [-0.38, 0.66, 8.0, 8.9, 9.5], "r²SCAN+rVV10": [-0.48, 0.71, 7.4, 8.4, 9.2], "optB88-vdW": [-0.36, 0.69, 7.7, 8.7, 9.3], "RPBE": [-0.25, 0.7, 7.6, 8.6, 9.3], "bonds_at_the_saddle": "N–H 1.49 Å", "log10_prefactor": 14.7}, {"step": "NH2NH* → NHNH* + H*", "times": "9/2", "rev-vdW-DF2": [-0.85, 0.7, 7.4, 8.4, 9.1], "r²SCAN+rVV10": [-0.95, 0.71, 7.3, 8.4, 9.1], "optB88-vdW": [-0.79, 0.76, 6.8, 7.9, 8.7], "RPBE": [-0.74, 0.8, 6.3, 7.5, 8.4], "bonds_at_the_saddle": "N–H 1.39 Å", "log10_prefactor": 14.6}, {"step": "NHNH* → 2 NH*", "times": "9/2", "rev-vdW-DF2": [-0.54, 0.55, 8.4, 9.3, 9.9], "r²SCAN+rVV10": [-0.63, 0.62, 7.6, 8.6, 9.4], "optB88-vdW": [-0.51, 0.51, 8.8, 9.6, 10.2], "RPBE": [-0.46, 0.55, 8.4, 9.3, 9.9], "bonds_at_the_saddle": "N–N 2.04 Å", "log10_prefactor": 14.1}, {"step": "NH* → H* + N*", "times": "9", "rev-vdW-DF2": [0.27, 1.15, 2.8, 4.6, 5.9], "r²SCAN+rVV10": [0.26, 1.22, 2.0, 4.0, 5.4], "optB88-vdW": [0.3, 1.16, 2.7, 4.5, 5.8], "RPBE": [0.26, 1.09, 3.4, 5.1, 6.3], "bonds_at_the_saddle": "N–H 1.43 Å", "log10_prefactor": 14.7}, {"step": "CHC* + H* → C2H2*", "times": "3", "rev-vdW-DF2": [-0.21, 0.73, 5.1, 6.5, 7.4], "r²SCAN+rVV10": [-0.11, 0.81, 4.2, 5.8, 6.8], "optB88-vdW": [-0.27, 0.73, 5.1, 6.5, 7.4], "RPBE": [-0.26, 0.72, 5.2, 6.6, 7.5], "bonds_at_the_saddle": "C–H 1.47 Å", "log10_prefactor": 12.9}, {"step": "C2H2* → 2 CH*", "times": "3", "rev-vdW-DF2": [-0.46, 1.28, 0.3, 2.6, 4.2], "r²SCAN+rVV10": [-0.61, 1.28, 0.4, 2.7, 4.3], "optB88-vdW": [-0.34, 1.27, 0.4, 2.7, 4.3], "RPBE": [-0.44, 1.28, 0.3, 2.6, 4.2], "bonds_at_the_saddle": "C–C 2.02 Å", "log10_prefactor": 13.9}, {"step": "CH* → C* + H*", "times": "6", "values": "as above"}, {"step": "C* + N* → CN*", "times": "9", "rev-vdW-DF2": [0.03, 1.57, -4.4, -1.4, 0.6], "r²SCAN+rVV10": [0.06, 1.68, -5.6, -2.4, -0.2], "optB88-vdW": [-0.06, 1.44, -2.9, -0.2, 1.7], "RPBE": [0.01, 1.53, -3.9, -1.0, 1.0], "bonds_at_the_saddle": "C–N 2.01 Å", "log10_prefactor": 12.4}, {"step": "CN* + H* → HCN*", "times": "9", "rev-vdW-DF2": [0.0, 0.71, 5.2, 6.6, 7.5], "r²SCAN+rVV10": [0.14, 0.79, 4.3, 5.8, 6.9], "optB88-vdW": [-0.03, 0.71, 5.2, 6.5, 7.5], "RPBE": [-0.03, 0.72, 5.2, 6.5, 7.5], "bonds_at_the_saddle": "C–H 1.44 Å", "log10_prefactor": 12.8}, {"step": "HCN* → HCN(g)", "times": "9", "rev-vdW-DF2": [2.28, 2.28, -6.6, -2.4, 0.5], "r²SCAN+rVV10": [2.52, 2.52, -9.1, -4.5, -1.3], "optB88-vdW": [2.14, 2.14, -5.0, -1.2, 1.6], "RPBE": [1.49, 1.49, 1.9, 4.6, 6.4], "log10_prefactor": 17.6}, {"step": "2 H* → H2*, with no saddle by assumption", "times": "6", "values": "as above"}, {"step": "H2* → H2(g)", "times": "6", "values": "as above"}]}]}, "competing_reactions": {"fastest_steps_of_each_reactant_and_ligand": {"Ir(CH2CHCH2)3*": [{"step": "Ir(CH2CHCH2)3* → Ir(CH2CHCH2)2(CH2CHCH)* + H*", "values": "as above"}, {"step": "Ir(CH2CHCH2)3* + H* → Ir(CH2CHCH2)2* + CH3CHCH2*", "note": "Its top isn't a converged saddle, but is held where a learned potential's was.", "rev-vdW-DF2": [-3.6, 0.38, 9.0, 9.6, 10.1], "r²SCAN+rVV10": [-3.8, 0.45, 8.2, 9.0, 9.6], "optB88-vdW": [-3.58, 0.32, 9.6, 10.1, 10.5], "RPBE": [-2.82, 0.33, 9.5, 10.1, 10.5], "log10_prefactor": 13.0}, {"step": "Ir(CH2CHCH2)3* → Ir(CH2CHCH2)2* + CH2CHCH2*", "rev-vdW-DF2": [-4.16, 0.59, 6.7, 7.8, 8.6], "r²SCAN+rVV10": [-4.47, 0.63, 6.2, 7.4, 8.3], "optB88-vdW": [-4.06, 0.53, 7.3, 8.3, 9.0], "RPBE": [-3.19, 0.47, 7.9, 8.8, 9.4], "bonds_at_the_saddle": "Ir–C 3.42 Å", "log10_prefactor": 13.0}, {"step": "Ir(CH2CHCH2)3* → Ir(CH2CHCH2)3(g)", "rev-vdW-DF2": [1.79, 1.79, -1.1, 2.3, 4.5], "r²SCAN+rVV10": [2.21, 2.21, -5.6, -1.5, 1.4], "optB88-vdW": [1.79, 1.79, -1.1, 2.2, 4.5], "RPBE": [0.21, 0.21, 13.0, 13.1, 13.1], "log10_prefactor": 18.0}], "N2H4*": [{"step": "N2H4* → 2 NH2*", "rev-vdW-DF2": [-2.11, 0.26, 11.2, 11.6, 11.8], "r²SCAN+rVV10": [-2.27, 0.35, 10.2, 10.8, 11.2], "optB88-vdW": [-2.13, 0.22, 11.6, 11.9, 12.2], "RPBE": [-2.05, 0.23, 11.5, 11.9, 12.1], "bonds_at_the_saddle": "N–N 1.86 Å", "log10_prefactor": 13.9}, {"step": "N2H4* → NH2NH* + H*", "values": "as above"}, {"step": "N2H4* → N2H4(g)", "rev-vdW-DF2": [1.96, 1.96, -2.6, 0.9, 3.3], "r²SCAN+rVV10": [2.23, 2.23, -5.4, -1.4, 1.3], "optB88-vdW": [1.9, 1.9, -2.0, 1.4, 3.7], "RPBE": [1.03, 1.03, 7.3, 9.0, 10.2], "log10_prefactor": 18.1}], "CH2CHCH2*": [{"step": "CH2CHCH2* → CH2CHCH* + H*", "rev-vdW-DF2": [-0.36, 0.31, 10.9, 11.3, 11.6], "r²SCAN+rVV10": [-0.56, 0.23, 11.8, 12.0, 12.2], "optB88-vdW": [-0.23, 0.39, 10.0, 10.6, 11.0], "RPBE": [-0.2, 0.38, 10.1, 10.7, 11.0], "bonds_at_the_saddle": "C–H 1.51 Å", "log10_prefactor": 14.0}]}, "the_precursor_alone": {"about": "One dose and purge of the precursor on the clean face at 400 °C, in rev-vdW-DF2's simulation.", "gases_given_off_less_taken_up_per_nm2": {"H2(g)": 6.7, "Ir(CH2CHCH2)3(g)": -0.99, "C2H2(g)": 0.13}, "left_on_each_nm2": {"C*": 4.9, "CHC*": 1.3, "C2*": 0.61}, "one_of_its_routes": "Ir(CH2CHCH2)3(g) → Ir(s) + 6 H2(g) + 3 CHC* + 3 C*", "steps": [{"step": "Ir(CH2CHCH2)3(g) → Ir(CH2CHCH2)3*", "values": "as above"}, {"step": "Ir(CH2CHCH2)3* → Ir(CH2CHCH2)2(CH2CHCH)* + H*", "values": "as above"}, {"step": "Ir(CH2CHCH2)2(CH2CHCH)* → Ir(CH2CHCH2)2* + CH2CHCH*", "values": "as above"}, {"step": "Ir(CH2CHCH2)2* → Ir(CH2CHCH2)(CH2CHCH)* + H*", "values": "as above"}, {"step": "Ir(CH2CHCH2)(CH2CHCH)* → Ir(CH2CHCH2)* + CH2CHCH*", "values": "as above"}, {"step": "Ir(CH2CHCH2)* → Ir(CH2CHCH)* + H*", "values": "as above"}, {"step": "Ir(CH2CHCH)* → Ir* + CH2CHCH*", "values": "as above"}, {"step": "CH2CHCH* → CHCHCH* + H*", "times": "3", "values": "as above"}, {"step": "CHCHCH* → C2H2* + CH*", "times": "3", "values": "as above"}, {"step": "C2H2* → CHC* + H*", "times": "3", "values": "as above"}, {"step": "CH* → C* + H*", "times": "3", "values": "as above"}, {"step": "2 H* → H2*, with no saddle by assumption", "times": "6", "values": "as above"}, {"step": "H2* → H2(g)", "times": "6", "values": "as above"}, {"step": "Ir* → Ir(s)", "values": "as above"}]}, "by_thermodynamics": {"about": "Each reactant's most favourable overall reaction by itself or with the film, whatever its rate, among the calculated solids and this network's gases, by rev-vdW-DF2's free energy at 300 °C.", "Ir(CH2CHCH2)3": {"reaction": "Ir(CH2CHCH2)3(g) → Ir(s) + 21/4 C(s) + 15/4 CH4(g)", "electronic energy, and free energy at 200, 300 and 400 °C with each gas at 1 bar, in eV": {"rev-vdW-DF2": [-5.59, -7.32, -7.64, -7.96], "r²SCAN+rVV10": [-5.74, -7.47, -7.79, -8.11], "optB88-vdW": [-5.63, -7.36, -7.69, -8.0], "RPBE": [-5.03, -6.76, -7.09, -7.4]}, "agreement": "The functionals agree on the sign at 300 °C, where they differ by up to 0.70 eV, or 9% of its mean size."}, "N2H4": {"reaction": "N2H4(g) → 2 H2(g) + N2(g)", "electronic energy, and free energy at 200, 300 and 400 °C with each gas at 1 bar, in eV": {"rev-vdW-DF2": [-0.21, -1.88, -2.13, -2.38], "r²SCAN+rVV10": [-0.06, -1.73, -1.98, -2.23], "optB88-vdW": [-0.34, -2.0, -2.25, -2.51], "RPBE": [-0.4, -2.07, -2.32, -2.57]}, "agreement": "The functionals agree on the sign at 300 °C, where they differ by up to 0.34 eV, or 16% of its mean size."}}, "decomposition_in_the_gas": {"method": "Single points in Gaussian bases in our DFT code, on PBE0-D3(BJ) structures, for the single steps that a search with the learned potential OrbMol-v2 found likeliest. Saddles have transition-state theory's rates, and bonds that break without one a ceiling, from rejoining at every collision. The rates are for 10 Pa of the vapour in 100 Pa of N2, and are forward ones alone, so less is lost where the products rejoin. Surfaces, chains and routes of several steps aren't counted, and can be far faster. Against 5 measured rates of silanes' and aluminium alkyls' eliminations at high pressure, the rates were off by a mean factor of 18.1 in ωB97M-V, 19.8 in PBE0-D3(BJ) and 86.0 in r²SCAN-D4. As free-energy barriers, in ωB97M-V, 8 differences between them of over 0.2 eV (0.68 on average) were 29% off, and 100% had the right sign. So ωB97M-V missed our pass mark (tenfold, with differences under 50% off and 85% right in sign). No transition metal's rate was checked, nor the slowing at low pressure. These rates aren't in the simulation.", "Ir(CH2CHCH2)3": {"no_result": "It isn't given here."}, "N2H4": {"fastest_at_400_°C": "N2H4 → 2 NH2", "doubts": ["The total lacks N2H4 → NHNH + H2, which has no rate but may be faster."], "log10 of a ceiling on the calculated channels' forward rate per second at 200, 300 and 400 °C": {"ωB97M-V": [-16.7, -11.6, -8.0], "PBE0-D3(BJ)": [-16.1, -11.1, -7.6], "r²SCAN-D4": [-13.5, -9.0, -5.9], "ωB97M(2)": [-16.8, -11.7, -8.1], "CCSD(T)": [-15.6, -10.7, -7.3]}}}}, "simulated_growth": {"about": "Simulated every 25 °C. Growth is the metal's atoms a nm² in the last cycle, and counts from 0.15. It's unlimited, as in chemical vapour deposition, if it's over 30 or if a dose of the precursor by itself still deposits over a quarter as much after 200 to 1,900 s of it, on the shared steps, which lack any traps or routes that this cycle's add. That deposit may then still be changing, by tenfold or more. What one reactant deposits otherwise is named at about that share, and etching is a net loss of the metal. Such rates assume an endless supply of gas. Self-limited growth needn't be saturated, since the cycle may clear the residues that stop a reactant by itself. A window is where growth is self-limited, the metal's share of the deposit is within 9 at.% of the film's, the precursor doesn't go on depositing with its residues, and no foreign solid is named. One is named only if it's favoured at the end of every dose (in unlimited growth, of the precursor's), among the elements and the incomplete set of compounds, nearly all binary, that were calculated. The face also has to hold over one atom a nm² of each of its foreign elements, even if only in whole ligands, so a solid may be favoured within a window too. Of several, the one that gains most for each of its atoms is named, though another may be more stable. Where the cycles swing, and no solid passes that test in all of them, one that passes it in over half of them is named. All four functionals put every checked deposition from a halide, a carbonyl or RuO4 too far uphill, by about half of its enthalpy's mean size, so a lack of growth, or etching, may be false even where they agree.", "doubt": "The precursor's carbon has no sink in the model's main runs, so any that stays shuts the face, and limits the growth by assumption. A lack of deposition by the precursor alone, or a window's upper end, is therefore no sign that it's stable. In the other limit, if its carbon can also become graphite with no barrier, which may be too easy, the precursor alone first goes on depositing at 150 °C in rev-vdW-DF2. Only bare C atoms and chains become graphite, so any other fragments can jam the face, and delay that by over 100 K. Near or below the simulated amounts of C*, DFT's layers rebuild the face or react, so their saturation is unsure, and a real face may go on reacting.", "rev-vdW-DF2": {"outcomes": {"50 to 275 °C": "no growth of Ir, with solid C favoured", "300 °C": "no growth of Ir", "325 to 650 °C": "self-limited growth"}, "°C": [100, 150, 200, 250, 300, 350, 400], "Ir in a cycle": [0, 0, 0.008, 0.0097, 0.041, 0.62, 0.68], "Ir from the precursor alone, with no sink for its carbon": [0, 0, 0, 0, 0, 0, 0.0057], "Ir from the precursor alone, if its residues can form solids, and its carbon graphite, with no barrier": [0, 0.18, 3.7, 39, 430, 3300, 17000], "C left in broken ligands by its first dose": [12, 11, 11, 10, 9.8, 9.3, 8.7], "at_300_°C_where_the_cycles_give_no_growth": {"left_on_each_nm2": {"C*": 6.5}, "most_limiting_step": "C* + N* → CN*, in the dose and purge of N2H4. Its barrier on the bare face is 1.57 eV. Made ten times faster both ways, it raises the growth a few cycles later from 0.041 to 0.2, the most of 39 tried that pile up no residue. Over the last 20 of 200 more cycles the mean growth is 0.2 with that haste, and 0.041 without."}}, "r²SCAN+rVV10": {"outcomes": {"50 to 275 °C": "no growth of Ir, with solid C favoured", "300 to 350 °C": "no growth of Ir", "375 to 650 °C": "self-limited growth"}, "°C": [100, 150, 200, 250, 300, 350, 400], "Ir in a cycle": [0, 0, 0, 0.021, 0.016, 0.14, 0.57], "Ir from the precursor alone, with no sink for its carbon": [0, 0, 0, 0, 0, 0, 0.0065], "Ir from the precursor alone, if its residues can form solids, and its carbon graphite, with no barrier": [0, 0.036, 1.8, 15, 170, 1500, 8800], "C left in broken ligands by its first dose": [12, 12, 12, 11, 10, 10, 9.6], "at_350_°C_where_the_cycles_give_no_growth": {"left_on_each_nm2": {"C*": 6.0}, "most_limiting_step": "NHNH* → NHN* + H*, in the dose and purge of N2H4. Its barrier on the bare face is 1.20 eV. Made ten times faster both ways, it raises the growth a few cycles later from 0.14 to 0.42, the most of 40 tried that pile up no residue. Over the last 20 of 200 more cycles the mean growth is 0.42 with that haste, and 0.14 without."}}, "optB88-vdW": {"outcomes": {"50 to 275 °C": "no growth of Ir, with solid C favoured", "300 °C": "self-limited growth, with solid C favoured", "325 to 650 °C": "self-limited growth"}, "°C": [100, 150, 200, 250, 300, 350, 400], "Ir in a cycle": [0, 0, 0.0052, 0.019, 0.17, 0.93, 0.98], "Ir from the precursor alone, with no sink for its carbon": [0, 0, 0, 0, 0, 0, 0], "Ir from the precursor alone, if its residues can form solids, and its carbon graphite, with no barrier": [0, 0.16, 3.2, 34, 380, 2900, 16000], "C left in broken ligands by its first dose": [12, 11, 11, 10, 9.9, 9.3, 8.4], "at_275_°C_where_the_cycles_give_no_growth": {"left_on_each_nm2": {"C*": 6.6}, "most_limiting_step": "NHNH* → NHN* + H*, in the dose and purge of N2H4. Its barrier on the bare face is 1.18 eV. Made ten times faster both ways, it raises the growth a few cycles later from 0.023 to 0.075, the most of 33 tried that pile up no residue. Over the last 20 of 200 more cycles the mean growth is 0.075 with that haste, and 0.023 without."}}, "RPBE": {"outcomes": {"50 to 475 °C": "no growth of Ir", "500 to 650 °C": "self-limited growth"}, "°C": [100, 150, 200, 250, 300, 350, 400], "Ir in a cycle": [0, 0, 0, 0.0074, 0.039, 0.082, 0.11], "Ir from the precursor alone, with no sink for its carbon": [0, 0, 0, 0, 0, 0, 0], "Ir from the precursor alone, if its residues can form solids, and its carbon graphite, with no barrier": [0, 0, 0, 0, 0, 0, 0], "C left in broken ligands by its first dose": [0.068, 0.13, 0.23, 0.35, 0.52, 0.74, 0.96], "at_400_°C_where_the_cycles_give_no_growth": {"left_on_each_nm2": {}, "most_limiting_step": "Ir(CH2CHCH2)3* → Ir(CH2CHCH2)2(CH2CHCH)* + H*, in the dose and purge of Ir(CH2CHCH2)3. Its barrier on the bare face is 0.55 eV. Made ten times faster both ways, it raises the growth a few cycles later from 0.11 to 0.34, the most of 39 tried that pile up no residue. Over the last 20 of 200 more cycles the mean growth is 0.34 with that haste, and 0.11 without."}}, "rev-vdW-DF2, if every adsorbate crowds every other": {"50 to 350 °C": "no growth of Ir, with solid C favoured", "375 °C": "self-limited growth, with solid C favoured", "400 to 650 °C": "self-limited growth"}}, "one_simulated_cycle": {"about": "Cycle 9 of rev-vdW-DF2's simulation at 375 °C, on each nm². Only the largest amounts are given.", "doses": [{"dose": "Ir(CH2CHCH2)3", "gases_given_off_less_taken_up": {"H2(g)": 4.1, "Ir(CH2CHCH2)3(g)": -0.63, "C2H2(g)": 0.017}, "left_after_its_purge": {"C*": 5.2, "CHC*": 1.3, "C2*": 0.32}}, {"dose": "N2H4", "gases_given_off_less_taken_up": {"N2H4(g)": -18000000, "H2(g)": 16000000, "NH3(g)": 14000000, "N2(g)": 11000000, "HCN(g)": 4.3, "CH4(g)": 0.5, "C2H4(g)": 0.41}, "left_after_its_purge": {"C*": 2.7}}]}, "simulated_window_up_to_400_°C": {"rev-vdW-DF2": "325 to 400 °C", "r²SCAN+rVV10": "375 to 400 °C", "optB88-vdW": "325 to 400 °C", "RPBE": "none", "agreement": "The functionals disagree on whether there is one.", "rev-vdW-DF2, if every adsorbate crowds every other": "400 °C", "rev-vdW-DF2, if the steps whose tops weren't found have no barrier": "325 to 400 °C", "what the precursor's own deposition leaves of each window if its carbon can also become graphite with no barrier": {"rev-vdW-DF2": "none", "r²SCAN+rVV10": "none", "optB88-vdW": "none"}, "caveat": "Within rev-vdW-DF2's window, a long dose of the precursor by itself favours solid C. It might go on decomposing on that solid, which the model can't show, so a real window may end far lower.", "solids_within_a_cycle": "At 375 °C rev-vdW-DF2 favours solid C after Ir(CH2CHCH2)3, by 1.09 eV an atom. The model keeps such atoms on top, for another dose to remove, so a real film may be less pure, or that solid.", "self-limited growth, without the window's other conditions": {"rev-vdW-DF2": "325 to 400 °C", "r²SCAN+rVV10": "375 to 400 °C", "optB88-vdW": "300 to 400 °C", "RPBE": "none"}}}